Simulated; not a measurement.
{"material": "amorphous Zr₀.₇Al₀.₃O₁.₈₅ on monolayer WS₂", "family": "amorphous insulators on monolayer channels", "design": {"channel": "WS2", "host": "Zr", "guest": "Al", "share": 0.3, "nitrogen": 0}, "what": "one periodic stack of amorphous Zr₀.₇Al₀.₃O₁.₈₅ and monolayer WS₂, with two interfaces", "formula": "Al12W12Zr28H8O78S24", "method": "A stack is periodic, with one perfect trigonal prismatic sheet of 12 formula units between the two faces of a film of the insulator. The film was melted and quenched alone by the learned potential PET-MAD, with every mass set to 25 u, and four hydrogens on each face, which extra anions balance (two H₂O in an oxide). Restraints kept it within 21 Å, the anions apart, and each hydrogen on an anion near its face. That potential, with D3's dispersion, laid the sheet on the film and set the stack's height. Then r²SCAN+rVV10 relaxed its atoms for up to about eight steps at Γ, and r²SCAN at one other k-point lined up the sheet and the film's middle by the potentials at their atoms. The insulator's edges are medians over 6 cells of the glass alone, which PET-MAD quenched and r²SCAN relaxed. They are from PBE0 with 1/ε∞ of exact exchange, in one snapshot of PET-MAD's zero-point and 300 K vibrations. The sheet is cut from the 2H crystal, as r²SCAN+rVV10 relaxes that. Its edges are the free sheet's in HSE06, each moved as spin–orbit coupling moves r²SCAN's. The code is our DFT code, but for the crystal, the spin–orbit shifts and the glass's ε∞, which are VASP's.", "check_against_measurements": {"summary": "This method failed its check, against 20 barriers for holes by photoemission on MoS₂ and WS₂ of one or more layers. A change of insulator was 1.31 eV off (root mean square), where 0.5 was allowed and predicting no change gives 1.28. The values were 1.0 eV off, and the worst, one each of TiO₂ and ZnO, 2.5 eV. Three changes of channel on silica were 0.95 eV off, against 0.57. Six conduction edges by internal photoemission were from 0.4 eV too low to 1.4 eV too high. These figures are from before hydrogen was tethered to the anions in the melt. The channel's gap, which the barrier for electrons subtracts, is unchecked, as are the density, the permittivity and the bonds.", "properties": {}}, "caveats": ["The barriers rest on the dipoles of the film's faces, which the potential and the assumed amount of hydrogen set, and the standard errors leave that out. The potential feels no long-range field, and nothing keeps a film unpolarised. So a stack's barriers are for the film's middle, between faces whose own can differ by 2 eV. An insulator that is grown on a sheet may meet it quite differently, and its screening of the sheet's gap isn't included.", "A stack has a gap if r²SCAN gives it over 0.3 eV at its one k-point. The others are averaged in, and the mean is unsound if they are the majority.", "By our own rule, a cell is partly crystallised if its cations' strongest Bragg peak is over half a perfect crystal's. Glassy ones have 0.15 to 0.4 of it, and some lie between.", "The hybrid's gaps of these glasses can miss those of real films by about 2 eV either way. Silica's is 9.9 eV against a measured 8.9 (Afanas'ev and Stesmans, 2000).", "The quick quench leaves defects in some films, such as molecules of water, or silicon with under four anions."], "against_photoemission": "This very pair wasn't compared. In the check's ZrO₂ on monolayer WS₂, the barrier for holes is 0.57 eV below one group's measured value. This design may miss by another amount.", "this_stack": {"electron_barrier_ev": 2.134, "hole_barrier_ev": 1.806, "r2scan_gap_at_one_k_point_ev": 2.493}, "mean_of_all_stacks": {"electron_barrier_ev": 1.855, "hole_barrier_ev": 2.085, "percent_with_a_gap": 100.0}, "partly_crystallised": false, "strongest_bragg_peak_of_the_cations": 0.219, "closest_pair_across_without_hydrogen": {"atoms": "S–O", "angstrom": 3.07}, "hydrogens_on_no_anion": 0, "oxygens_with_two_or_more_hydrogens": 0, "quench_ps": 14.4, "structure_from_learned_potential": {"lattice_angstrom": [[10.97, 0.0, 0.0], [-5.485, 9.5, 0.0], [0.0, 0.0, 25.605]], "sites_fractional": [["W", 0.1566, 0.6803, 0.0608], ["S", 0.824, 0.3473, 0.9994], ["S", 0.8255, 0.349, 0.1215], ["W", 0.3261, 0.0158, 0.0615], ["S", 0.9919, 0.6815, 0.9992], ["S", 0.9909, 0.6816, 0.1215], ["W", 0.158, 0.1828, 0.0602], ["S", 0.8249, 0.8484, 0.999], ["S", 0.8248, 0.8485, 0.1212], ["W", 0.3248, 0.5146, 0.0601], ["S", 0.9909, 0.1808, 0.9991], ["S", 0.9909, 0.181, 0.1211], ["W", 0.4915, 0.8482, 0.061], ["S", 0.1578, 0.5147, 0.9994], ["S", 0.1582, 0.5143, 0.1213], ["W", 0.4916, 0.348, 0.0607], ["S", 0.159, 0.0144, 0.0004], ["S", 0.1568, 0.0152, 0.1206], ["W", 0.6584, 0.6816, 0.0602], ["S", 0.3254, 0.3484, 0.9992], ["S", 0.3245, 0.3487, 0.1212], ["W", 0.8246, 0.0146, 0.0601], ["S", 0.4916, 0.6825, 0.9994], ["S", 0.4913, 0.681, 0.1213], ["W", 0.6578, 0.182, 0.061], ["S", 0.3237, 0.8482, 0.0014], ["S", 0.324, 0.8474, 0.122], ["W", 0.8246, 0.5146, 0.0603], ["S", 0.4911, 0.181, 0.0], ["S", 0.4917, 0.1824, 0.1223], ["W", 0.9899, 0.8466, 0.0603], ["S", 0.6579, 0.5145, 0.9993], ["S", 0.6587, 0.5156, 0.1214], ["W", 0.9909, 0.3474, 0.0603], ["S", 0.6565, 0.0151, 0.0], ["S", 0.6584, 0.0148, 0.1216], ["O", 0.7823, 0.5947, 0.5975], ["Zr", 0.6995, 0.8382, 0.6949], ["O", 0.0925, 0.2294, 0.4113], ["Zr", 0.3904, 0.6523, 0.4203], ["O", 0.486, 0.8795, 0.4066], ["Zr", 0.3833, 0.556, 0.7646], ["O", 0.4285, 0.231, 0.8197], ["O", 0.2698, 0.9336, 0.539], ["O", 0.6027, 0.1324, 0.4408], ["O", 0.0167, 0.4221, 0.6015], ["Zr", 0.6309, 0.464, 0.5437], ["O", 0.0277, 0.6789, 0.3321], ["O", 0.9771, 0.4065, 0.4575], ["O", 0.13, 0.0059, 0.7812], ["O", 0.1184, 0.015, 0.3497], ["O", 0.2033, 0.4332, 0.809], ["Zr", 0.552, 0.362, 0.7659], ["Zr", 0.481, 0.4606, 0.655], ["Zr", 0.8665, 0.6664, 0.6779], ["O", 0.9892, 0.4948, 0.8326], ["O", 0.5279, 0.5892, 0.589], ["O", 0.4478, 0.4418, 0.5062], ["O", 0.77, 0.376, 0.5519], ["Al", 0.813, 0.7737, 0.57], ["O", 0.5102, 0.6548, 0.6988], ["O", 0.6956, 0.6026, 0.3893], ["Al", 0.6649, 0.2403, 0.5011], ["Zr", 0.4932, 0.8757, 0.8646], ["Zr", 0.2482, 0.3067, 0.4688], ["Zr", 0.0698, 0.3057, 0.6586], ["Zr", 0.1721, 0.8621, 0.6084], ["Zr", 0.2019, 0.089, 0.7031], ["O", 0.5111, 0.6945, 0.3424], ["O", 0.9368, 0.6594, 0.4403], ["Zr", 0.65, 0.9579, 0.4583], ["O", 0.3971, 0.4638, 0.4061], ["Al", 0.7499, 0.6595, 0.7981], ["O", 0.7993, 0.7619, 0.7392], ["O", 0.8192, 0.8182, 0.6392], ["O", 0.964, 0.0875, 0.8371], ["O", 0.2815, 0.6549, 0.7255], ["O", 0.5549, 0.5533, 0.7941], ["O", 0.5325, 0.2525, 0.3544], ["O", 0.0697, 0.1749, 0.7237], ["O", 0.5746, 0.8458, 0.6301], ["Al", 0.4295, 0.5924, 0.5323], ["Zr", 0.0884, 0.8215, 0.4904], ["Al", 0.6867, 0.7464, 0.3602], ["Zr", 0.5384, 0.3955, 0.4112], ["O", 0.2964, 0.8126, 0.6513], ["O", 0.018, 0.6631, 0.6256], ["O", 0.8109, 0.9362, 0.5483], ["O", 0.1261, 0.8941, 0.2344], ["O", 0.1379, 0.1638, 0.6294], ["O", 0.4005, 0.9924, 0.893], ["Al", 0.0018, 0.9502, 0.8327], ["O", 0.0083, 0.871, 0.5589], ["O", 0.6821, 0.9296, 0.885], ["O", 0.1459, 0.9799, 0.8754], ["Al", 0.4757, 0.1634, 0.6043], ["O", 0.0827, 0.8789, 0.6807], ["O", 0.9657, 0.8928, 0.4496], ["Zr", 0.7015, 0.0345, 0.5953], ["Zr", 0.1433, 0.8788, 0.3086], ["Zr", 0.1014, 0.4834, 0.5289], ["O", 0.2693, 0.5099, 0.4807], ["O", 0.2653, 0.948, 0.4443], ["O", 0.9917, 0.6447, 0.7368], ["Zr", 0.3151, 0.0258, 0.8189], ["Al", 0.8027, 0.7171, 0.4457], ["Zr", 0.0117, 0.5674, 0.3945], ["O", 0.5212, 0.0109, 0.8076], ["O", 0.4235, 0.7049, 0.8147], ["O", 0.8994, 0.1429, 0.6189], ["O", 0.3763, 0.2129, 0.441], ["O", 0.0182, 0.3778, 0.722], ["Al", 0.6613, 0.1087, 0.7644], ["O", 0.8267, 0.0925, 0.4157], ["O", 0.2129, 0.6436, 0.4021], ["O", 0.6959, 0.0956, 0.5208], ["O", 0.6612, 0.3946, 0.4679], ["O", 0.8608, 0.7836, 0.8415], ["O", 0.2273, 0.7943, 0.8083], ["O", 0.2987, 0.6079, 0.571], ["O", 0.5999, 0.121, 0.6223], ["O", 0.3107, 0.0686, 0.6341], ["Al", 0.3342, 0.0904, 0.4977], ["O", 0.3076, 0.7088, 0.9016], ["O", 0.4949, 0.1862, 0.5328], ["O", 0.345, 0.9527, 0.3258], ["O", 0.9345, 0.3592, 0.3609], ["O", 0.6479, 0.5136, 0.6978], ["Zr", 0.427, 0.0343, 0.3944], ["Zr", 0.9569, 0.0027, 0.3891], ["O", 0.8291, 0.2305, 0.7913], ["O", 0.7193, 0.8247, 0.4237], ["Zr", 0.0243, 0.0882, 0.5637], ["O", 0.5035, 0.745, 0.4888], ["O", 0.8332, 0.8791, 0.3308], ["Zr", 0.2037, 0.6178, 0.8405], ["O", 0.7428, 0.6701, 0.51], ["O", 0.7567, 0.499, 0.7939], ["Al", 0.8861, 0.4822, 0.6059], ["O", 0.2809, 0.4574, 0.6602], ["O", 0.3781, 0.3114, 0.7167], ["O", 0.0831, 0.6547, 0.5226], ["O", 0.6991, 0.9989, 0.7265], ["O", 0.6464, 0.2539, 0.7409], ["O", 0.326, 0.0052, 0.7371], ["O", 0.0846, 0.2737, 0.5247], ["O", 0.1943, 0.1232, 0.5127], ["Zr", 0.3704, 0.6804, 0.6451], ["Zr", 0.1994, 0.788, 0.7272], ["Zr", 0.0176, 0.2432, 0.7884], ["O", 0.5188, 0.3401, 0.6087], ["Zr", 0.8656, 0.421, 0.7473], ["O", 0.831, 0.4473, 0.672], ["Al", 0.9552, 0.2696, 0.4172], ["H", 0.1285, 0.9397, 0.202], ["H", 0.9111, 0.3254, 0.3258], ["H", 0.5018, 0.7671, 0.3248], ["H", 0.4967, 0.2449, 0.3196], ["H", 0.3325, 0.9408, 0.9199], ["H", 0.9156, 0.5103, 0.8459], ["H", 0.1469, 0.9833, 0.913], ["H", 0.7796, 0.9806, 0.8731]]}, "structure_after_r2scan": {"lattice_angstrom": [[10.97, 0.0, 0.0], [-5.485, 9.5, 0.0], [0.0, 0.0, 25.605]], "sites_fractional": [["W", 0.1237, 0.6938, 0.0632], ["S", 0.7908, 0.3608, 0.0014], ["S", 0.7914, 0.3611, 0.124], ["W", 0.292, 0.0283, 0.0635], ["S", 0.9579, 0.6942, 0.0014], ["S", 0.9571, 0.6938, 0.1244], ["W", 0.1245, 0.1957, 0.0625], ["S", 0.7917, 0.8607, 0.0014], ["S", 0.7914, 0.8614, 0.1243], ["W", 0.2916, 0.5282, 0.0626], ["S", 0.9574, 0.1943, 0.001], ["S", 0.9576, 0.1943, 0.1239], ["W", 0.458, 0.8609, 0.063], ["S", 0.1241, 0.5277, 0.0015], ["S", 0.1245, 0.5271, 0.1241], ["W", 0.4579, 0.3612, 0.0628], ["S", 0.1249, 0.0277, 0.0022], ["S", 0.1241, 0.029, 0.1236], ["W", 0.6252, 0.6947, 0.063], ["S", 0.2917, 0.3618, 0.0012], ["S", 0.2911, 0.3616, 0.1239], ["W", 0.7913, 0.0274, 0.0626], ["S", 0.4594, 0.695, 0.0017], ["S", 0.4581, 0.6943, 0.1242], ["W", 0.6242, 0.1945, 0.0629], ["S", 0.2899, 0.8606, 0.0029], ["S", 0.2913, 0.8606, 0.1246], ["W", 0.7913, 0.5278, 0.0628], ["S", 0.4576, 0.1944, 0.0017], ["S", 0.4584, 0.1952, 0.1245], ["W", 0.9572, 0.8601, 0.063], ["S", 0.6246, 0.5279, 0.0015], ["S", 0.6247, 0.5277, 0.1241], ["W", 0.9577, 0.3608, 0.0627], ["S", 0.6241, 0.0279, 0.0017], ["S", 0.6249, 0.0278, 0.1241], ["O", 0.7896, 0.59, 0.5965], ["Zr", 0.7104, 0.8357, 0.6944], ["O", 0.1044, 0.2246, 0.4103], ["Zr", 0.4022, 0.6469, 0.4191], ["O", 0.4983, 0.873, 0.4052], ["Zr", 0.3949, 0.5584, 0.7655], ["O", 0.4371, 0.2299, 0.8191], ["O", 0.2789, 0.9297, 0.5384], ["O", 0.6089, 0.1235, 0.4407], ["O", 0.0266, 0.4196, 0.6005], ["Zr", 0.6393, 0.4591, 0.5426], ["O", 0.035, 0.6714, 0.3315], ["O", 0.9869, 0.4008, 0.4561], ["O", 0.139, 0.0001, 0.78], ["O", 0.1329, 0.009, 0.3517], ["O", 0.214, 0.4331, 0.8084], ["Zr", 0.5616, 0.3598, 0.7651], ["Zr", 0.4913, 0.4587, 0.6544], ["Zr", 0.8766, 0.6633, 0.6765], ["O", 0.9978, 0.4907, 0.8304], ["O", 0.5395, 0.5901, 0.5891], ["O", 0.4519, 0.4341, 0.5092], ["O", 0.7796, 0.3728, 0.5503], ["Al", 0.8195, 0.7686, 0.5689], ["O", 0.5206, 0.6521, 0.6987], ["O", 0.7076, 0.5954, 0.3876], ["Al", 0.6734, 0.235, 0.5], ["Zr", 0.5006, 0.8758, 0.8658], ["Zr", 0.2603, 0.3024, 0.4681], ["Zr", 0.0811, 0.3029, 0.6579], ["Zr", 0.181, 0.8605, 0.608], ["Zr", 0.2131, 0.0877, 0.7024], ["O", 0.5219, 0.6858, 0.3409], ["O", 0.9476, 0.6557, 0.4392], ["Zr", 0.661, 0.9533, 0.4582], ["O", 0.4114, 0.4584, 0.4066], ["Al", 0.7605, 0.6572, 0.7975], ["O", 0.8096, 0.7589, 0.7383], ["O", 0.8283, 0.8144, 0.638], ["O", 0.9771, 0.0875, 0.836], ["O", 0.2957, 0.6562, 0.7257], ["O", 0.5659, 0.5521, 0.7936], ["O", 0.5386, 0.2384, 0.3527], ["O", 0.084, 0.1757, 0.7232], ["O", 0.584, 0.8441, 0.63], ["Al", 0.4385, 0.5883, 0.5322], ["Zr", 0.0981, 0.8175, 0.4898], ["Al", 0.6978, 0.7389, 0.3585], ["Zr", 0.5494, 0.387, 0.4077], ["O", 0.3032, 0.8073, 0.6503], ["O", 0.0266, 0.6607, 0.6237], ["O", 0.819, 0.9318, 0.5468], ["O", 0.1269, 0.8907, 0.2336], ["O", 0.1478, 0.1603, 0.6281], ["O", 0.4076, 0.9932, 0.8927], ["Al", 0.0118, 0.9481, 0.8317], ["O", 0.0158, 0.8655, 0.5579], ["O", 0.6878, 0.9298, 0.8897], ["O", 0.1559, 0.9792, 0.8747], ["Al", 0.4862, 0.1615, 0.6038], ["O", 0.0932, 0.8764, 0.6801], ["O", 0.9741, 0.8877, 0.4492], ["Zr", 0.7117, 0.0325, 0.595], ["Zr", 0.1481, 0.871, 0.3082], ["Zr", 0.1115, 0.4784, 0.5279], ["O", 0.2801, 0.5064, 0.4797], ["O", 0.276, 0.9427, 0.4436], ["O", 0.0026, 0.6413, 0.7352], ["Zr", 0.325, 0.0249, 0.8185], ["Al", 0.8118, 0.7101, 0.4445], ["Zr", 0.0224, 0.5614, 0.3941], ["O", 0.5308, 0.0087, 0.8076], ["O", 0.4321, 0.7037, 0.8169], ["O", 0.9096, 0.1391, 0.6182], ["O", 0.3873, 0.2097, 0.4406], ["O", 0.0284, 0.3756, 0.7208], ["Al", 0.6704, 0.1058, 0.7639], ["O", 0.8383, 0.0868, 0.4158], ["O", 0.2245, 0.6367, 0.4], ["O", 0.7063, 0.0923, 0.5203], ["O", 0.6678, 0.3884, 0.4663], ["O", 0.8694, 0.7822, 0.8411], ["O", 0.237, 0.7921, 0.808], ["O", 0.3077, 0.6036, 0.5704], ["O", 0.6108, 0.1195, 0.6217], ["O", 0.3219, 0.0664, 0.6337], ["Al", 0.3445, 0.0858, 0.4967], ["O", 0.3126, 0.7126, 0.9025], ["O", 0.5044, 0.182, 0.5323], ["O", 0.3484, 0.9382, 0.3248], ["O", 0.9462, 0.3536, 0.3596], ["O", 0.658, 0.5111, 0.697], ["Zr", 0.4349, 0.0226, 0.3927], ["Zr", 0.9681, 0.9974, 0.3886], ["O", 0.8391, 0.2277, 0.79], ["O", 0.727, 0.8159, 0.4221], ["Zr", 0.0338, 0.0837, 0.5625], ["O", 0.5137, 0.7401, 0.4882], ["O", 0.8476, 0.8718, 0.3303], ["Zr", 0.2109, 0.6163, 0.8416], ["O", 0.7502, 0.6642, 0.5088], ["O", 0.7667, 0.4968, 0.7928], ["Al", 0.8954, 0.4787, 0.6044], ["O", 0.2911, 0.4554, 0.6592], ["O", 0.3888, 0.3073, 0.7153], ["O", 0.092, 0.6481, 0.52], ["O", 0.7087, 0.9964, 0.7258], ["O", 0.6556, 0.2511, 0.7405], ["O", 0.3371, 0.0033, 0.7365], ["O", 0.0927, 0.2682, 0.5233], ["O", 0.2039, 0.1177, 0.5118], ["Zr", 0.3813, 0.6786, 0.6445], ["Zr", 0.2096, 0.7869, 0.7268], ["Zr", 0.0292, 0.2434, 0.7878], ["O", 0.5293, 0.3379, 0.608], ["Zr", 0.8751, 0.4178, 0.7459], ["O", 0.8401, 0.4437, 0.6705], ["Al", 0.967, 0.2645, 0.416], ["H", 0.1134, 0.9482, 0.2086], ["H", 0.9321, 0.3261, 0.3236], ["H", 0.5096, 0.7545, 0.3216], ["H", 0.5156, 0.2315, 0.3161], ["H", 0.3354, 0.9398, 0.9183], ["H", 0.9221, 0.5017, 0.8447], ["H", 0.159, 0.9949, 0.9118], ["H", 0.784, 0.9771, 0.8768]]}, "definitions": "The barrier for holes is the channel's valence edge less the insulator's, and that for electrons is the insulator's conduction edge less the channel's. By our own rule, the glass's valence edge passes over one filled level for every 20 anions, which in oxides usually puts it 0.2 to 0.7 eV under the highest, and with nitrogen can put it further. Its conduction edge passes over up to as many empty levels that are spread over fewer than ten atoms.", "run_times": ["r²SCAN and HSE06 on the channel in our DFT code, 2 runs (3 to 12 atoms): 22 to 28 s each on 16 vCPUs (AMD EPYC, Intel Xeon).", "melt, quench and vibrations of the glass with PET-MAD, 6 runs (114 atoms): 1,701 to 1,749 s each on 4 vCPUs (AMD EPYC).", "r²SCAN relaxation of the glass in our DFT code, 6 runs (114 atoms): 88 to 669 s each on 16 vCPUs (AMD EPYC).", "levels of the glass in our DFT code, once with HSE06 and twice with dielectric-dependent PBE0, 6 runs (114 atoms): 209 to 320 s each on 16 vCPUs (AMD EPYC).", "melt and quench of the film with PET-MAD, 16 runs (126 atoms): 695 to 2,047 s each on 4 vCPUs (AMD EPYC, Intel Xeon).", "relaxation of the sheet on the film with PET-MAD and D3, 16 runs (162 atoms): 401 to 667 s each on 4 vCPUs (AMD EPYC).", "r²SCAN+rVV10 relaxation of the stack in our DFT code, 16 runs (162 atoms): 51 to 120 s each on 16 vCPUs (AMD EPYC, Intel Xeon)."]}